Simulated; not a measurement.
{"step": "Al(CH3)2Cl2* → Al(CH3)2Cl* + Cl*", "face": "θ-CuAl₂(101)", "about": "Part of a network of reactions for the thermal atomic layer deposition of CuAl2 on itself. The slab was cut from the crystal at rev-vdW-DF2's lattice (a = 6.044, c = 4.870 Å), and is 6.3 Å thick, with its lowest 42% of atoms held and Al and Cu outermost. In rev-vdW-DF2 its surface energy is 20% above that of the lowest face that was tried, (001), at chemical potentials midway between those of the film's equilibria with its two neighbouring solids. In rev-vdW-DF2's tests of this slab with Cl, CO and an adatom, a finer k-mesh than the energies' moved an energy of adsorption by up to 0.03 eV (2.5%), a wider cell (where the site was the same) by 0.01 eV (1.1%), and more held layers by 0.11 eV (10.4%), where the percentages are of those energies' mean size. By rev-vdW-DF2's static energies this ending would take up more Al even at the film's Al-poor limit, so a lone fragment here binds to a face that would probably be partly covered. The film is taken to be this form of the crystal, though it may grow in another, or be amorphous.", "method": "Plane-wave PAW DFT in our DFT code. rev-vdW-DF2 made the structures and vibrations, from starts that learned potentials proposed, and r²SCAN+rVV10, optB88-vdW and RPBE are single points on those structures. optB88-vdW is close kin to rev-vdW-DF2, so their agreement shows little, and RPBE has no dispersion, so it binds large fragments too weakly. A star marks what is adsorbed. Each fragment is alone in its cell on a clean face, where a film that grows is crowded and rough. Energies are electronic, with no zero-point energy unless they say so. The slab is Al48Cu24, with its lowest 30 atoms held, in a cell of 1.41 nm² by 25 Å, with a dipole correction. Its k-mesh is 2×2 shifted for structures and 3×3 shifted for energies, which are extrapolated from a Gaussian smearing of 0.2 eV. Each energy had a search for lower electronic states. rev-vdW-DF2's also tested for a magnet, and the other methods have spin only where it found one. Wavenumbers are with the slab held still, so by the reduced mass the stretch of a bond to one of its atoms is too low, by up to about half where that atom is much the lighter. Reactants and products are each at their lowest found, and apart, from runs that aren't among those timed here. For a metal complex that any cycle doses, a whole silane, H2, O2, O3 and N2O, that is only among the forms in which it lands from the gas. Atoms count as bonded within 1.22 times the sum of their covalent radii plus 0.1 Å, and hollows of different stacking aren't told apart.", "search": "The learned potential PET-MAD began 18 scans and 40 guesses with the bonds half made, and refined the lowest, which it also tried at 24 other places. Another learned potential climbed from 32 copies of the lowest tops. DFT tried 3 of the lowest paths, and a lower one may exist. Moves between sites and conformers are taken to be faster than the step. One calculator jumped between all these structures, which is the likely cause of any warning on its trajectory's energy.", "known_errors": ["Against 15 barriers of small molecules on Ru, Rh, Ir and NiAl, derived from measurements (three are those of functionals that match molecular beams, one of them RPBE), the mean absolute error was 0.41 eV (46% of the mean size) in rev-vdW-DF2, 0.50 (55%) in r²SCAN+rVV10, 0.35 (39%) in optB88-vdW and 0.16 (18%) in RPBE. On average rev-vdW-DF2 put the 7 from the gas 0.56 eV (77%) too low, the 5 splittings on the surface 0.29 eV (31%) too low and the 3 recombinations 0.28 eV (22%) too high. In rev-vdW-DF2, 29 differences between them of over 0.2 eV (0.87 on average) were 58% off, and 86% had the right sign. So rev-vdW-DF2 missed our pass mark (0.2 eV and 25%, with differences under 50% off and 85% right in sign). RPBE met it. Trends between faces are barely tested. No measured case had a halogen, a precursor or a large ligand, or was on Mo or a silicide.", "In all 26 whole reactions that were checked against tabulated enthalpies (of metal halides, carbonyls and RuO₄), all four methods put the way from the gaseous precursor to the film too far uphill, by a mean 1.6 to 1.9 eV a molecule (47% to 57% of the mean size). Their spread doesn't show this error, and how it's shared among the steps is unknown.", "A random 162 steps were searched again on PET-MAD alone, about three times as hard and from another seed. In rev-vdW-DF2 its top was over 0.1 eV lower (about 14% of a typical barrier) in 24, and that much higher in 11. Only 10 of the lower ones were converged saddles that lead to the products, and those were at most 0.5 eV lower.", "As a test of the program alone, VASP made r²SCAN+rVV10 single points on the same structures for 1099 steps of smaller fragments without spin. Its barriers differed from our DFT code's by a mean 0.004 eV (0.6% of their mean size), and by at most 0.03."], "outcome": "The top is a saddle that was converged on DFT's forces, with a negative curvature along its mode. DFT relaxations from its two sides gave the structures before and after it. Those could stop at 0.05 eV/Å, so either may be a shelf and no true minimum.", "top_above_the_reactants_eV": {"rev-vdW-DF2": 0.25, "r²SCAN+rVV10": 0.2, "optB88-vdW": 0.26, "RPBE": 0.3, "range": "0.10 eV, 40% of their mean size (0.06 eV without RPBE)"}, "reaction_energy_eV": {"rev-vdW-DF2": -0.36, "r²SCAN+rVV10": -0.53, "optB88-vdW": -0.31, "RPBE": -0.28, "range": "0.25 eV, 68% of their mean size (0.22 eV without RPBE)", "signs": "agree"}, "rates": {"about": "By transition-state theory, at kT/h over the highest in free energy of the top and the two sides, with no tunnelling, diffusion or count of equivalent paths. Where two fragments meet, a constant is per site, and is to be multiplied by both coverages. The adsorbate's atoms vibrate harmonically on a rigid slab, with imaginary modes and those under 50 cm⁻¹ raised to that, which understates the entropy of what is loosely bound.", "°C": [200, 300, 400], "forward": {"rev-vdW-DF2_zero_point_change_to_the_top_eV": -0.01, "rev-vdW-DF2_prefactor_over_the_top_at_300_°C_per_s": "1.6e+12", "log10_rate_constant_per_s": {"rev-vdW-DF2": [9.6, 10.1, 10.4], "r²SCAN+rVV10": [10.1, 10.5, 10.7], "optB88-vdW": [9.5, 9.9, 10.3], "RPBE": [9.0, 9.6, 10.0], "range": [1.1, 0.9, 0.7], "range_without_RPBE": [0.6, 0.6, 0.4]}}, "backward": {"rev-vdW-DF2_zero_point_change_to_the_top_eV": 0.01, "rev-vdW-DF2_prefactor_over_the_top_at_300_°C_per_s": "1.8e+12", "log10_rate_constant_per_s": {"rev-vdW-DF2": [5.7, 6.8, 7.6], "r²SCAN+rVV10": [4.3, 5.7, 6.7], "optB88-vdW": [6.0, 7.1, 7.8], "RPBE": [5.9, 7.0, 7.8], "range": [1.7, 1.4, 1.1], "range_without_RPBE": [1.7, 1.4, 1.1]}}}, "in_rev-vdW-DF2": {"apart": {"Al(CH3)2Cl2*": "Cl to 1 Al (×2)", "Al(CH3)2Cl*": "Al to 1 Al and 1 Cu; Cl to 1 Al", "Cl*": "Cl to 1 Al and 1 Cu"}, "along_the_path": {"before": {"eV_against_the_top_on_the_structures_mesh": -0.11, "parting_Al1–Cl10_Å": 2.35, "bonded": "Cl to 1 Al (×2)"}, "top": {"eV_against_the_top_on_the_structures_mesh": 0.0, "parting_Al1–Cl10_Å": 2.45, "bonded": "Cl to 1 Al (×2)"}, "after": {"eV_against_the_top_on_the_structures_mesh": -0.55, "parting_Al1–Cl10_Å": 3.68, "bonded": "Al to 1 Cu; Cl to 1 Al and 1 Cu; Cl to 1 Al"}}, "at_the_top": {"bonds_to_the_slab_Å": {"Cl10–Al(s)": [2.29], "Cl11–Al(s)": [2.3]}, "own_bonds_Å": {"Al1–C2": 1.96, "Al1–C6": 1.95, "Al1–Cl10": 2.45, "Al1–Cl11": 2.48}, "bader_charge_e": -0.95, "bader_charges_e": {"Al1": 2.22, "C2": -0.72, "C6": -0.71, "Cl10": -0.88, "Cl11": -0.86}, "work_function_eV": {"clean": 4.6, "with_it": 4.52}, "largest_move_of_a_slab_atom_Å": 0.13, "wavenumbers_cm-1": "70i 16 30 48 56 85 111 134 140 148 153 189 205 243 252 546 598 649 693 697 700 1177 1188 1393 1394 1398 1403 2920 2932 2991 3007 3011 3011", "structure_Å": "Al1 0.00 0.00 2.85; C2 -1.59 -1.14 2.95; H3 -1.97 -1.13 3.98; H4 -2.40 -0.79 2.29; H5 -1.37 -2.19 2.68; C6 1.06 0.87 4.24; H7 1.87 1.48 3.81; H8 0.43 1.53 4.86; H9 1.52 0.12 4.90; Cl10 1.81 -1.50 2.14; Cl11 -0.95 2.15 2.08; Al(s) 1.26 -1.53 -0.08; Al(s) -1.77 2.39 -0.06"}}, "run_times": ["a search for a fragment's poses with the learned potential PET-MAD (83 atoms): 858 s on 16 vCPUs (Intel Xeon).", "a search for a step's saddles with the learned potential PET-MAD (83 atoms): 1,136 s on 16 vCPUs (AMD EPYC).", "rev-vdW-DF2 search for a saddle and its ends in our DFT code, with the learned potential PET-MAD choosing the steps, 2 runs (83 atoms): 290 to 1,297 s each on 16 vCPUs (AMD EPYC, Intel Xeon).", "rev-vdW-DF2 relaxation of a slab in our DFT code (72 atoms): 53 s on 16 vCPUs (Intel Xeon).", "rev-vdW-DF2 single point on a slab in our DFT code, with a search for lower electronic states, 3 runs (72 to 83 atoms): 18 to 640 s each on 16 vCPUs (AMD EPYC, Intel Xeon).", "r²SCAN+rVV10 single point on a slab in our DFT code, with a search for lower electronic states, 2 runs (72 to 83 atoms): 292 to 322 s each on 16 vCPUs (Intel Xeon).", "optB88-vdW single point on a slab in our DFT code, with a search for lower electronic states, 2 runs (72 to 83 atoms): 32 to 65 s each on 16 vCPUs (Intel Xeon).", "RPBE single point on a slab in our DFT code, with a search for lower electronic states, 2 runs (72 to 83 atoms): 27 to 39 s each on 16 vCPUs (AMD EPYC).", "searches for saddles and their ends with a learned potential, and not DFT (83 atoms): 13 s on one shared H100.", "rev-vdW-DF2 force constants of an adsorbate by finite differences in our DFT code, 2 runs (83 atoms): 506 to 1,002 s each on 16 vCPUs (AMD EPYC, Intel Xeon)."]}